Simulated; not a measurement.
{"formula": "La6As2TeS3", "space_group": "C2/m", "property": "orbital make-up of the electronic states", "method": {"name": "r²SCAN+rVV10, with Löwdin's projections of the states", "program": "our DFT code", "known_error": "In our tests on 61 crystals, our DFT code and VASP agreed within 0.05 eV on a centre and 1 point on a share nine times in ten, but another choice of orbitals often changes a share by 10 to 60% of itself, and typically moves a centre by 0.1 eV, or by 0.3 for an early metal's d and 0.7 for a metal's p."}, "notes": ["Our DFT code projects the states on free atoms' orbitals, made orthogonal by Löwdin's method, and our own script averages over energy, so counts and shares are approximate.", "A shell's centre is the mean energy of the middle 80% of its filled states, over all its element's atoms, and its marks are the means around their 10% and 90% points. Its count includes its share of the bonds, so a formally empty shell has one too.", "Energies are from the Fermi level, and states are counted down to −12 eV, or −17 for La 5d, As 4s, As 4p, Te 5s, Te 5p and S 3p. A shell may have gaps between its marks, so its centre is a mean and needn't be a level. Weight in a distant band can pull a mark far out, and the centre too.", "Densities of states are of both spins, and are converged to about 5%, except beside narrow peaks and in dips. Those at the Fermi level are averaged over about 0.1 eV, so beside a steep edge they take in its tail.", "The rest of the states lies in shells that aren't named, such as most elements' outer s, or in no orbital, as between the atoms. Most metals' empty p shells aren't projected on, so their neighbours' counts and shares take in part of that weight.", "The d shell of La is wide enough to take in part of the neighbours' states, so its weight in the filled states and at the Fermi level can be too high.", "The f shell of La is empty in the free atom, so its count is mixed in from other states, and its weight in the filled states and at the Fermi level depends much on the projection.", "These states are calculated without spin–orbit coupling, which would split Te 5p."], "structure": {"cell": {"a": 18.666, "b": 4.292, "c": 8.593, "beta": 102.82}, "sites": [["La", "4i", 0.1664, 0, 0.5843], ["La", "4i", 0.1747, 0, 0.0873], ["La", "4i", 0.4999, 0, 0.2725], ["As", "4i", 0.3333, 0, 0.6674], ["Te", "2a", 0, 0, 0], ["S", "2c", 0, 0, 0.5], ["S", "4i", 0.3354, 0, 0.1667]], "relaxed_in": "r²SCAN+rVV10", "starting_structure": "a calculated one from the Alexandria database"}, "values": {"filled_shells": {"La 5d": {"electrons_per_atom": 2.0, "centre_eV": null, "lower_mark_eV": null, "upper_mark_eV": -0.4}, "La 4f": {"electrons_per_atom": 0.2, "centre_eV": -2.36, "lower_mark_eV": -4.7, "upper_mark_eV": -0.2}, "As 4s": {"electrons_per_atom": 1.5, "centre_eV": -10.56, "lower_mark_eV": -10.6, "upper_mark_eV": -10.5}, "As 4p": {"electrons_per_atom": 3.7, "centre_eV": -2.58, "lower_mark_eV": -3.3, "upper_mark_eV": -2.2}, "Te 5s": {"electrons_per_atom": 1.5, "centre_eV": -12.09, "lower_mark_eV": -12.1, "upper_mark_eV": -12.0}, "Te 5p": {"electrons_per_atom": 4.3, "centre_eV": -3.83, "lower_mark_eV": -5.0, "upper_mark_eV": -3.1}, "S 3p": {"electrons_per_atom": 4.5, "centre_eV": -4.58, "lower_mark_eV": -5.1, "upper_mark_eV": -3.6}}, "states_at_the_fermi_level_per_eV_per_atom": 0.41, "mean_states_per_eV_per_atom_in_ranges_from_the_fermi_level": {"−1.5 to 0 eV": 0.22, "−0.3 to 0 eV": 0.36, "0 to 0.3 eV": 0.51, "0 to 1.5 eV": 0.87}, "shares_at_the_fermi_level_percent": {"La 5d": 72, "La 4f": 15, "As 4p": 4, "S 3p": 3, "Te 5p": 1, "the rest": 5}, "states_at_the_fermi_level_per_eV_per_atom_of_its_element": {"La 5d": 0.59, "La 4f": 0.13, "As 4s": 0.001, "As 4p": 0.09, "Te 5s": 0.002, "Te 5p": 0.063, "S 3p": 0.045}}, "ground_state": {"method": "r²SCAN+rVV10", "program": "our DFT code", "energy_above_hull_meV_per_atom": 29, "magnetic_order": "none"}, "notes_on_the_results": {"notes": ["Part of La 5d lies far down, among the s bands, which pull its lower mark down to −8.9 eV, and can pull its centre too, which comes out at −3.20 eV, so neither is given as a value.", "Within 1.5 eV of the Fermi level the density of states, per eV and atom and averaged over about 0.1 eV, is highest (2.51) at the upper end of that range. Unaveraged, it is under 0.002, as in a gap or a very light band, from about −1.88 to −1.48 eV."]}, "run_times": {"this_property": ["Our DFT code, r²SCAN+rVV10 single point with density of states (12 atoms, 405 k-points, 2,048-point k-mesh for the density of states): 1.8 min on 16 vCPUs (AMD EPYC)."]}}